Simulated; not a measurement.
{"material": "amorphous Si₅₃B₃₄H₁₃ at 2.191 g/cm³", "nominal_atomic_percent": {"B": 34.0, "H": 13.0, "Si": 53.0}, "how_its_cells_were_made": "Learned potentials (NEPs) cooled 6 melts of about 110 atoms (starting temperature 2200 to 2500 K) at 5.3 to 20 K/ps, at the stated density. Of several coolings of each, the amorphous one of lowest energy was annealed by the learned potential PET-MAD. The amorphous ones were 6 from NEP89. VASP, in r²SCAN+rVV10 without spin, then relaxed each glass's atoms at 0 K. Springs hindered gas molecules from forming while it was hot. The density is an input. So fast a quench leaves far more dangling bonds than a real film has, and the composition may really crystallise or unmix.", "cell": "Number 3 of 6. One cell's values scatter about the glass's.", "atoms_in_the_cell": {"B": 38, "H": 14, "Si": 59}, "structure": {"method": "A learned potential's quench, last relaxed in r²SCAN+rVV10 by our DFT code.", "cubic_cell_side_angstrom": 11.642, "positions_angstrom": {"B": [[4.89, 8.98, 1.11], [8.14, 0.63, 6.75], [9.76, 0.33, 4.33], [0.91, 6.03, 6.76], [6.66, 1.3, 9.95], [9.55, 10.19, 4.41], [8.17, 11.31, 4.0], [2.8, 6.92, 9.54], [1.93, 7.49, 6.85], [1.33, 4.06, 3.99], [3.15, 4.34, 3.88], [2.69, 5.84, 6.89], [2.33, 0.33, 2.86], [0.89, 1.29, 2.86], [9.53, 11.16, 7.04], [1.0, 2.39, 4.12], [7.96, 10.54, 6.66], [3.28, 8.99, 1.82], [9.78, 0.93, 6.04], [7.93, 9.93, 5.05], [1.7, 0.85, 4.41], [1.79, 5.48, 9.54], [3.82, 3.07, 2.72], [7.14, 11.5, 5.44], [0.77, 3.15, 2.58], [9.4, 9.73, 6.06], [0.5, 7.51, 7.84], [3.23, 5.49, 8.58], [8.32, 1.16, 5.03], [2.26, 4.01, 2.45], [1.7, 4.78, 7.91], [1.05, 7.16, 9.59], [2.03, 8.13, 8.48], [4.27, 3.12, 4.38], [3.18, 10.71, 2.2], [3.38, 7.14, 7.88], [10.57, 11.04, 5.63], [3.93, 10.29, 0.77]], "H": [[8.73, 6.92, 7.47], [3.54, 5.46, 4.01], [11.26, 8.26, 7.59], [7.28, 8.98, 4.76], [3.44, 7.19, 10.51], [3.29, 5.41, 5.98], [5.62, 8.3, 0.48], [3.83, 9.14, 9.88], [5.96, 7.34, 10.18], [2.1, 9.31, 8.62], [10.08, 11.09, 8.08], [9.71, 8.64, 6.39], [9.53, 8.62, 8.33], [7.24, 9.69, 7.19]], "Si": [[7.61, 11.2, 2.08], [1.79, 4.19, 11.0], [8.79, 3.79, 7.87], [5.18, 2.53, 10.77], [8.48, 5.82, 11.15], [7.93, 3.12, 4.55], [8.68, 6.63, 3.29], [11.63, 5.72, 8.61], [8.75, 9.11, 9.49], [5.4, 2.96, 7.51], [9.48, 7.91, 11.31], [6.52, 9.32, 8.58], [2.69, 5.5, 1.16], [1.29, 2.85, 7.38], [4.91, 8.69, 3.18], [10.59, 2.43, 7.15], [7.36, 1.94, 8.13], [4.34, 0.83, 7.52], [9.93, 11.05, 10.17], [8.94, 4.99, 1.63], [5.36, 3.32, 1.38], [8.24, 5.75, 6.68], [5.33, 10.75, 2.15], [9.47, 5.05, 4.85], [5.13, 5.64, 1.24], [10.65, 3.32, 1.58], [3.87, 10.49, 10.48], [0.28, 8.0, 11.25], [4.24, 9.31, 5.33], [1.91, 8.88, 5.36], [3.86, 1.14, 4.06], [2.43, 2.02, 1.62], [1.97, 0.6, 7.7], [10.61, 0.88, 2.59], [1.98, 0.09, 9.98], [6.14, 5.93, 10.69], [5.59, 11.41, 9.27], [6.27, 6.74, 3.26], [10.06, 8.59, 3.31], [8.61, 1.58, 1.3], [8.99, 9.35, 1.4], [0.99, 11.07, 5.79], [9.87, 4.66, 9.71], [2.84, 2.07, 10.96], [1.74, 7.65, 1.55], [0.6, 7.68, 3.65], [5.11, 11.49, 5.55], [2.48, 2.9, 5.39], [0.2, 5.57, 4.87], [11.27, 3.24, 10.98], [6.14, 6.14, 5.66], [7.48, 3.29, 2.29], [4.89, 4.43, 9.27], [0.42, 10.34, 10.98], [5.82, 3.82, 5.42], [10.53, 10.96, 0.88], [5.1, 7.87, 7.06], [10.49, 1.61, 9.46], [8.5, 1.3, 10.67]]}}, "density": {"method": "It's an input.", "g_per_cm3": 2.19}, "pressure": {"method": "The static pressure at that density, in r²SCAN+rVV10 by our DFT code.", "known_error": "It was within 1.5 GPa of VASP's in 19 films. It depends on the quench, and isn't a prediction of a deposited film's stress.", "gpa": 0.2}, "thermal_conductivity": {"method": "Calculated by the harmonic theory of Allen and Feldman, in r²SCAN+rVV10 without spin, by our plane-wave PAW DFT code. That relaxed the cell's atoms again at its volume, to 0.003 eV/Å, and found its force constants by perturbation theory, at 500 eV and the k-point (¼, ¼, ¼). They were interpolated to 4×4×4 wavevectors. The long-ranged forces of the Born charges are left out in this cell, where the filled and empty levels at that k-point, which may be a defect's, lie within 0.5 eV, and the levels there are smeared by 0.05 eV. A mode's diffusivity sums its couplings to the others by the heat flux, and we gave that sum's delta function a Gaussian's standard deviation of 1.3 meV, which is four spacings of the lower half of the modes. The modes have Bose–Einstein statistics, and the structure is frozen at every temperature. Anharmonicity, the long free paths of sound waves, any electrons' heat and a film's interfaces are left out.", "known_error": "It failed its check, and can read far too low. For 17 films of silicon nitride, silicon and carbon at room temperature, it gave a median 0.7 of the measured value, and 0.4 to 1.0 for eight in ten. It told them apart no better than one constant does. Hydrogenated silicon came out at a third of the measured value, and a bulk diamond-like carbon at under a tenth. Three carbon films read 0.8 to 1.5 at room temperature, and 0.4 to 0.9 at 100 K.", "cautions": ["Some of these results are doubtful; see the notes after them."], "at_300_k_w_per_m_k": 0.67, "along_x_y_and_z_at_300_k_w_per_m_k": [0.722, 0.611, 0.676], "by_temperature_w_per_m_k": {"100 K": 0.387, "150 K": 0.518, "200 K": 0.594, "250 K": 0.64, "300 K": 0.67, "400 K": 0.703, "500 K": 0.72, "600 K": 0.73}, "notes_on_the_results": {"cautions": ["In this cell, halving or doubling the Gaussian changes the value at 300 K by 10%.", "In this cell, halving or doubling the Gaussian changes the value at 100 K by 18%."]}}, "run_times": ["r²SCAN+rVV10 relaxation, perturbation theory and Allen–Feldman sums in our DFT code (111 atoms): 698 s on 16 vCPUs (AMD EPYC)."]}